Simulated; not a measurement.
{"formula": "Ti4SnC2Te", "space_group": "P-6m2", "property": "optical response and colour of a metal", "method": {"name": "r²SCAN", "program": "dft", "known_error": "In our tests on 21 metals, its reflectance near 633 nm missed the measured one by 4 percentage points in the median, but by 19 to 28 in copper, TiN and AuAl₂, and in an earlier test by 38 in VN."}, "notes": ["The spectrum is that of independent particles, without local fields or spin–orbit coupling. The free electrons' damping isn't calculated, but taken as 0.1 eV. The transitions between bands are smeared by 0.1 eV, and their lifetimes, which would smooth peaks and dips, are left out.", "A reflectance is a flat surface's at normal incidence, and the colour is that of its mirror reflection in daylight. They and ε are means over polarisations. The film is free-standing and has that mean ε, and the sunlight is AM1.5G. The sphere is far smaller than the wavelength, and a value for a range is a mean over photon energy.", "The lowest plasmon is taken as the first energy at which ε₁ rises through zero with an ε₂ under 2, or under 5 if that zero is sharp. The strongest peak of energy loss can lie far higher. Over 8 eV ε₁ often grazes zero, so the plasmon can be many eV wide, and another zero could have counted. Its energy hasn't been tested against measurement."], "values": {"unscreened_plasma_energy_of_free_electrons_eV": 3.62, "least_unscreened_plasma_energy_over_polarisations_eV": 2.05, "polarisation_of_plasmon_and_onset": "across c", "lowest_plasmon_eV": 16.78, "interband_onset_eV": null, "reflectance_percent": {"450 nm": 43, "550 nm": 46, "633 nm": 46, "650 nm": 47}, "permittivity_at_633_nm": {"ε1": 2.8, "ε2": 15}, "interband_ε2": {"0.5 eV": 57, "0.75 eV": 46, "1 eV": 29, "1.25 eV": 25, "1.5 eV": 22, "2 eV": 14, "3 eV": 13, "5 eV": 14}, "colour_CIELAB": {"L*": 73, "a*": -1, "b*": 2, "C*": 2}, "sunlight_absorbed_by_an_opaque_piece_percent": 46, "daylight_through_a_10_nm_film_percent": 29, "width_of_hyperbolic_range_eV": 0.0, "absorption_of_a_small_sphere_in_water_um2_per_um3": {"400 to 700 nm": 15, "700 to 1350 nm": 6.2}, "mean_interband_ε2_from_800_to_2500_nm": 35}, "structure": {"cell": {"a": 3.26, "c": 13.072}, "sites": [["Ti", "2g", 0, 0, 0.3407], ["Ti", "2h", "1/3", "2/3", 0.1764], ["Sn", "1a", 0, 0, 0], ["C", "2i", "2/3", "1/3", 0.258], ["Te", "1d", "1/3", "2/3", 0.5]], "relaxed_in": "r²SCAN", "starting_structure": "a calculated one from the Open Quantum Materials Database"}, "ground_state": {"method": "r²SCAN", "program": "dft", "energy_above_hull_meV_per_atom": 82, "magnetic_order": "none"}, "notes_on_the_results": {"notes": ["The free electrons' plasma energy is 3.62 eV (4.2 across c and 2.0 along c). The plasmon is given for light polarised across c, where the crystal conducts best. That polarisation's ε₁ first rises through zero at 1.77 eV, but with an ε₂ of 15 that is too damped to count as a plasmon. The lowest zero that is sharp, or has little loss, is the plasmon at 16.78 eV.", "For light polarised across c, the ε₂ of the transitions between bands is already over 1 at 0.3 eV, the lowest energy that is looked at, so no onset is given. A clear window, in which it stays under 1 just above the plasmon, is looked for only where the plasmon lies under 5 eV.", "The absorption of a small sphere of it in water has no strong, clear peak between 0.5 and 5 eV, but rises to 40 μm² per μm³ by 5 eV. The sphere's plasmon needs ε₁ near −3.5 and a small ε₂.", "From 0.99 eV to 1.76 eV, ε₁ is negative for one polarisation and positive for another, and that is the widest of several such stretches. But to count as hyperbolic it has to be larger in size than ε₂ in both, and no such range is 0.05 eV wide. Within that stretch it comes nearest at 1.48 eV, where ε is −5.5 + 23i across c and 5.8 + 24i along c."]}, "run_times": {"this_property": ["r²SCAN single point with independent-particle optics (8 atoms, 676 k-points, 103 bands, k·p interpolation between the k-points): 77 s on 4 vCPUs (Intel Xeon)."]}}